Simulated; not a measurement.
{"formula": "Li4SrBi2", "space_group": "R-3m", "property": "refractive index and optical absorption", "method": {"name": "r²SCAN by independent particles, moved to HSE06's gap, without excitons, local fields, phonons or spin–orbit coupling", "program": "dft", "known_error": "In our test on PbTe, whose gap spin–orbit coupling nearly closes, this method falsely made it a solar cell of 28% efficiency."}, "notes": ["If p, d or f levels of Bi form a band edge, spin–orbit coupling mixes them, which can shrink the spread between polarisations.", "The onsets share the error of HSE06's gap. In our tests on 56 compounds of Tl, Pb or Bi, HSE06 without spin–orbit coupling missed the measured gap by 0.5 eV on average, and was usually too wide.", "The remaining notes are on the crystal's structure and ground state.", "Without spin–orbit coupling, the gap in r²SCAN of a compound of Pb, Bi or Po can be far wider than the real one, as it is in PbTe and Bi₂Te₃.", "With spin–orbit coupling a gap in r²SCAN is usually too narrow, so it needn't be nearer the real one than the gap without."], "caution": "Some of these results are doubtful; see the notes after them.", "values": {"refractive_index_at_long_wavelengths": 3.1, "electronic_permittivity": 9.59, "refractive_index_at_589_nm": 4.2, "refractive_index_at_589_nm_by_polarisation": {"across c": 4.11, "along c": 4.39}, "birefringence_at_long_wavelengths": 0.068, "birefringence_at_589_nm": 0.279, "abbe_number": null, "onset_of_direct_absorption_at_1_per_μm_eV": 1.51, "onset_above_band_gap_eV": 0.52, "onset_of_direct_absorption_at_10_per_μm_eV": 2.23, "direct_absorption_at_589_nm_per_μm": 6.1, "efficiency_of_an_ideal_solar_cell_0.5_μm_thick_by_direct_absorption_percent": 19.7}, "structure": {"cell": {"a": 4.812, "c": 25.77}, "sites": [["Li", "6c", 0, 0, 0.1366], ["Li", "6c", 0, 0, 0.4286], ["Sr", "3a", 0, 0, 0], ["Bi", "6c", 0, 0, 0.2488]], "relaxed_in": "r²SCAN", "starting_structure": "a calculated one, made by putting other elements into a structure from the Materials Project or the Crystallography Open Database and relaxing it with the learned potential PET-OMat"}, "ground_state": {"method": "r²SCAN", "program": "dft", "energy_above_hull_meV_per_atom": 0, "magnetic_order": "none"}, "notes_on_the_results": {"notes": ["Spin–orbit coupling takes much of HSE06's gap, so this spectrum, which lacks it, may be far from the real one.", "Every transition is moved down by 0.03 eV, which makes the least direct gap 1.26 eV, as in HSE06. The band gap in HSE06 is 0.99 eV, and without phonons nothing is absorbed between the two.", "The transition across r²SCAN's least direct gap, at Γ, is allowed: its Kane energy 2|p|²/m is 5.09 eV, as a mean over polarisations (7.6 across c and 0.00 along c). That is summed over the 2 transitions within about 0.03 eV of the lowest.", "Some polarisation reaches 1 per μm at 1.38 eV, and at 1.54 eV all of them do, a spread of 0.16 eV. By axis, it is first reached at 1.38 eV across c and 1.54 eV along c.", "Up to 8 eV, the mean ε₂, smoothed by 0.1 eV, has peaks of 18 at 2.6 eV and 15 at 3.7 eV.", "Light of 589 nm lies above the direct gap, so the index there is the real part of a complex one, which we haven't tested and which can change fast with the wavelength. The mean index rises by 0.3786 from 656 to 486 nm, for an Abbe number of 8.5, which doesn't count, since the crystal absorbs at or near those wavelengths.", "Sunlight (AM1.5G) offers 49.0 mA/cm² above the band gap of 0.99 eV, of which a film 500 nm thick on a mirror, with no reflection at its front, absorbs 31.2 by direct transitions. With only the radiative loss of a perfect absorber with that gap, a film's efficiency would be 19.7%.", "Spin–orbit coupling, which is left out, narrows the least direct gap by 0.62 eV, and may move the onsets by as much. The absorption at 589 nm could then be much stronger. A solar cell's efficiency could be far from this one."]}, "run_times": {"this_property": ["HSE06 single point with band energies (7 atoms, 108 k-points, bands at 1 k-point): 18 s on 16 vCPUs (Intel Xeon).", "r²SCAN single point with independent-particle optics (7 atoms, 242 k-points, 121-point k-mesh for the optics, 64 bands, k·p interpolation between the k-points): 46 s on 4 vCPUs (Intel Xeon).", "r²SCAN single point with independent-particle optics (7 atoms, 242 k-points, 1 k-point for the optics, 17 empty bands): 19 s on 4 vCPUs (Intel Xeon).", "Together these used 9.1 vCPU-minutes."]}}